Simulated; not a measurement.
{"formula": "Ba4MnSb4", "space_group": "P4_2/nmc", "property": "magnetic ground state among collinear orders", "method": {"name": "r²SCAN+rVV10", "program": "dft", "known_error": "On metals of V to Ni other than oxides and halides in our tests, it told rightly whether a magnet has a net moment or is an antiferromagnet in 82 of 96, made strong magnets' net moments 14% too large on average, and gave moments to 13 of 22 that have no magnetic order. Its competing phases and elements may have used any of our builds. Put on one zero, their energies agreed within 0.13 meV per atom in nine of ten, but about one magnetic run in fifty ended in another state."}, "notes": ["The moments are spins alone, and a site's is that within a sphere whose radius is about 0.4 of its atom's shortest bond.", "The values with spin–orbit coupling rest on a further run, with no atom moved and the spins started along c. All the others leave it out.", "The polarisation is averaged over about 0.1 eV.", "Moments that are too large can reverse the polarisation's sign, as they do in iron.", "In our tests, without rVV10, r²SCAN made most magnetic metals' net moments too large, a few by over half. A weak moment can be several times too large, and even a large one may not be real."], "caution": "Some of these results are doubtful; see the notes after them.", "values": {"magnetic_order": "ferromagnetic", "kind_of_order_is_decided_in_this_method": true, "net_moment_μB_per_formula_unit": 3.02, "magnetisation_T": 0.099, "site_moments_μB": {"Mn": 3.86, "Sb": -0.12}, "spin_polarisation_at_fermi_level_percent": 91, "with_spin_orbit": {"sizes_of_spin_moments_μB": {"Mn": 3.88}, "net_spin_moment_μB_per_formula_unit": 3.18}, "without_it_on_the_same_k_points": {"sizes_of_spin_moments_μB": {"Mn": 3.86}, "net_spin_moment_μB_per_formula_unit": 3.04}, "list_of_orders": [{"order": "parallel spins", "energy_meV_per_magnetic_atom": 0}, {"order": "spins opposed in half of the Mn–Mn pairs at 7.18 Å and 1/4 at 7.91 Å", "energy_meV_per_magnetic_atom": 14.8}, {"order": "spins opposed in all of the Mn–Mn pairs at 7.18 Å and half at 7.91 Å", "energy_meV_per_magnetic_atom": 34}, {"order": "spins opposed in none of the Mn–Mn pairs at 7.18 Å and half at 7.91 Å", "energy_meV_per_magnetic_atom": 51}]}, "structure": {"origin_choice": 2, "cell": {"a": 9.968, "c": 7.176}, "sites": [["Ba", "8g", 0.25, 0.018, 0.5624], ["Mn", "2a", 0.75, 0.25, 0.75], ["Sb", "8g", 0.25, 0.5222, 0.0548]], "relaxed_in": "r²SCAN+rVV10", "starting_structure": "a calculated one from the Alexandria database"}, "ground_state": {"method": "r²SCAN+rVV10", "program": "dft", "energy_above_hull_meV_per_atom": 101}, "notes_on_the_results": {"notes": ["By their coarse meshes of k-points, the list's energies can be several meV off.", "This is the lowest state found from five collinear starts. The list's distances and energies, per Mn, are from rougher runs with fewer k-points, on the structure relaxed from parallel spins. With the two compared states relaxed and with the full k-points, the best other state lies 12.3 meV per Mn higher. The best other state turns over less often than the simplest orders do, as with two layers up and two down, or unevenly, as with one spin in four. Against parallel spins, the lowest of the simplest lies at +44 meV per Mn with the full k-points. The list leaves out further states, from +119 up.", "The minority spin has a gap of 1.06 eV, with the Fermi level within 0.05 eV of its lower edge.", "Spin–orbit coupling takes the ground state's density of states at the Fermi level from 0.49 to 0.61 per eV per atom."]}}